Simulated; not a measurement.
{"formula": "TlAgMnBr5", "space_group": "C2/c", "property": "band gap", "method": {"name": "HSE06, without phonons or spin–orbit coupling", "program": "dft", "known_error": "In our tests HSE06 and r²SCAN disagreed on which magnets are half-metals, as on Co₂MnSi and Co₂FeSi, and we have no test of one spin's gap against measurement."}, "notes": ["HSE06 exaggerates a metal's splitting of the spins, and can make a half-metal of one that really has no such gap, or no moments.", "The calculation keeps the crystal's symmetry, so it could miss a gap that needs orbitals or charges to order, or atoms to pair.", "The remaining notes are on the crystal's structure and ground state.", "r²SCAN+U+rVV10 can choose the wrong magnetic order, or give one to a crystal that really has none."], "caution": "The crystal's structure or ground state is in some doubt; see the notes after the results.", "values": {"band_gap_eV": 0.0, "gap_of_one_spin_eV": 3.95, "sizes_of_the_largest_moments_within_atomic_spheres_μB": {"Mn": 4.32, "Ag": 0.15}}, "structure": {"cell": {"a": 8.216, "b": 12.592, "c": 9.852, "beta": 108.49}, "sites": [["Tl", "4e", 0, 0.3312, 0.25], ["Ag", "4e", 0, 0.6674, 0.25], ["Mn", "4a", 0, 0, 0], ["Br", "4e", 0, 0.0691, 0.25], ["Br", "8f", 0.0799, 0.1996, 0.5779], ["Br", "8f", 0.1798, 0.4577, 0.9551]], "relaxed_in": "r²SCAN+U+rVV10 (U = 1.7 eV on Mn)", "starting_structure": "a calculated one from the Alexandria database"}, "ground_state": {"method": "r²SCAN+U+rVV10", "program": "dft", "energy_above_hull_meV_per_atom": 95, "band_gap_eV": 0.0, "band_gap_with_spin_orbit_eV": 0.0, "magnetic_order": "ferromagnetic"}, "notes_on_the_results": {"notes": ["The valence and conduction bands overlap, by at least 0.49 eV.", "It is a half-metal in HSE06: the minority spin has a gap of 3.95 eV, with the Fermi level about 0.3 eV above the gap's lower edge.", "In r²SCAN+U+rVV10 it is a half-metal too.", "The remaining notes are on the crystal's structure and ground state.", "The crystal comes out as a metal with its U, which suits insulators: a U favours moments, and an order of charges or orbitals that would open a gap can be missed."]}, "run_times": {"this_property": ["HSE06 single point with band energies, 2 runs (16 atoms, 30 k-points, bands at 11 k-points, spin-polarised): 2.1 to 2.2 min each on 32 vCPUs (Intel Xeon).", "PBEsol+U single point, 2 runs (16 atoms, 9 k-points, spin-polarised): 9 to 12 s each on 4 vCPUs (Intel Xeon).", "PBEsol+U search for the lowest filling of the orbitals (16 atoms, 9 k-points, spin-polarised, light settings): 29 s on 4 vCPUs (Intel Xeon).", "Together these used 2.4 vCPU-hours."]}}